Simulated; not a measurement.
{"title": "Dissociative adsorption, on bare InP(110): Hf(NMe₂)₄ dissociates at its bond to NMe₂", "sort": "dissociative adsorption", "process": "Steps of this sort occur in chemical vapour and atomic layer deposition. These molecules and this surface are one of many combinations that were calculated for comparison, and need not be a working process.", "equation": "Hf(NMe₂)₄ → Hf(NMe₂)₃* + NMe₂*", "notation": "A star marks what is bound to the surface. NMe₂ is dimethylamido.", "surface": "bare InP(110)", "molecules": ["Hf(NMe₂)₄, tetrakis(dimethylamido)hafnium (TDMAH)"], "series": [{"series": "on several surfaces: Hf(NMe₂)₄ dissociates at its bond to NMe₂", "what_changes": "the surface", "here": "bare InP(110)"}, {"series": "on bare InP(110): M(NMe₂)₄ dissociates at its bond to NMe₂", "what_changes": "the central atom M", "here": "Hf"}, {"series": "on bare InP(110): HfL₄ dissociates at its bond to L", "what_changes": "the ligand L", "here": "NMe₂"}], "method": {"slab": "The slab was cut from the bulk crystal, with 5 atomic layers and a bare, relaxed back. The lowest 2 are held. The cell has r²SCAN+rVV10's own lattice constants. For this record DFT relaxed all but the 24 held atoms of the slab's 60 (In₃₀P₃₀), in a periodic cell of 12.49 by 11.77 Å at 90° (1.47 nm²) that is 27.5 Å high.", "dft": "Plane-wave PAW DFT in our DFT code, with a cutoff of 510 eV (around which the plane waves fade out), a 2×2 mesh of k-points shifted from Γ by 0.5 and 0.5 of a step, Gaussian smearing of 0.01 eV and a dipole correction. Each gas is one molecule in a box, at the same cutoff. Structures were converged on r²SCAN+rVV10's own forces, to 0.03 eV/Å unless a doubt says otherwise, by our optimiser, in which a learned potential only chooses the next point. Each energy is then a single point with a search for lower electronic states, magnetic ones included. The values in HSE06-D3(BJ), rev-vdW-DF2, RPBE and ωB97M-V are such single points on r²SCAN+rVV10's structures, and not those methods' own minima or saddles. RPBE has no dispersion term, so can put a state that dispersion binds, as it does a large adsorbed molecule, far too high.", "search": "Paths were searched with the potential PET-MAD (PET-MAD-S 1.6, learned from r²SCAN without spin), with D3(BJ) added. From 4 choices of reacting atoms it relaxed 278 poses with the bonds half made, tried to climb from 39 of them to saddles, and drove the bonds from 52 other starts, and found 26 paths, repeats included. The choices were of these sorts: with the molecule's Hf brought to a P atom bonded to three In, and its N to an In atom bonded to three P, across the bond between those; with the molecule's Hf brought to a P atom bonded to four In, and its N to an In atom bonded to three P, across the bond between those. A second learned potential made 166 further searches for saddles and relaxed 200 poses of the adsorbed gas. 2 of the lowest paths were then tried in DFT. The record gives one that runs downhill from the gas if there is one, and otherwise the lowest, preferring those without side reactions. Each saddle has a negative curvature in DFT, and was followed down on both sides. A lower path, or another reaction altogether, may exist. Any barrier between the gas and the path's start wasn't searched for in DFT.", "zero_point_terms": "They are harmonic, from the vibrations of 19 atoms at and around the reacting bonds, with all the others held. Each is for r²SCAN+rVV10's own states, and needn't suit a method whose value is between others. None is given for a value whose free molecule isn't wholly among those atoms. ", "warnings": "The optimiser's points go through the program's interface for dynamics, which can warn of a trajectory's energy whenever the search jumps to an unrelated structure. A real change of electronic state at a given structure shows against its single point, and is then listed as a doubt."}, "known_errors": ["This sort of step missed our check against measurements. Against 2 measured activation energies of water's and methanol's sticking on Si(001), with zero-point terms added, r²SCAN+rVV10 was off by 0.45 eV on average (123% of their mean size), and too low in each. On the same structures the error was 0.27 eV (74%) in HSE06-D3(BJ), 0.33 eV (92%) in rev-vdW-DF2, 0.15 eV (40%) in RPBE. An apparent activation energy of sticking is only a rough measure of the saddle's energy from the gas. No precursor was checked.", "In 97 random steps of this kind, searched with one potential, a second search with twice the tries found a path more than 0.1 eV lower, or one with no barrier, in 16, where barriers averaged 0.9 eV. Three slower ones hadn't ended, and neither search can find a mechanism that wasn't among its routes.", "On our structures, mostly of non-metals, VASP's single points repeated 133 of r²SCAN+rVV10's barriers to 0.008 eV on average (1% of their mean size), and 159 reaction energies to 0.012 eV (1%). A finer k-mesh moved such values by under 0.01 eV on average (under 1%), and by 0.17 eV at most.", "Energies are electronic ones, extrapolated to no smearing, with no zero-point, thermal or entropy terms and no spin–orbit coupling. They hold for this slab and coverage, and the slab's size wasn't varied for this case."], "doubts": ["Some of these results are doubtful; see the notes after them."], "reacting_bonds": {"site_and_mechanism": "with the molecule's Hf brought to a P atom bonded to three In, and its N to an In atom bonded to three P, across the bond between those", "bonds_to_form": ["Hf61–P60", "N72–In50"], "bonds_to_break": ["Hf61–N72"], "bonds_free_to_break_or_stay": ["P60–In50"]}, "outcome": "One saddle was found on the path.", "values": [{"quantity": "barrier", "definition": "The energy of the saddle less that of the path's start.", "eV": {"r²SCAN+rVV10": 1.05, "HSE06-D3(BJ)": 0.95, "rev-vdW-DF2": 0.95, "RPBE": 0.74, "ωB97M-V": 1.09}, "agreement": "The slab's 4 methods with dispersion span 0.14 eV, or 13% of r²SCAN+rVV10's value.", "zero_point_term_to_add_eV": {"r²SCAN+rVV10": -0.04}}, {"quantity": "saddle's energy from the gas", "definition": "The energy of the saddle less that of the reactants apart. It's negative where the saddle lies below the gas's level.", "eV": {"r²SCAN+rVV10": -1.07, "HSE06-D3(BJ)": -1.34, "rev-vdW-DF2": -0.7, "RPBE": 1.24, "ωB97M-V": -1.19}, "agreement": "The slab's 4 methods with dispersion agree on the sign, and span 0.64 eV, or 60% of r²SCAN+rVV10's value. RPBE, without dispersion, has the opposite sign to r²SCAN+rVV10."}, {"quantity": "reverse barrier", "definition": "The energy of the saddle less that of the path's end.", "eV": {"r²SCAN+rVV10": 0.03, "HSE06-D3(BJ)": 0.04, "rev-vdW-DF2": 0.03, "RPBE": -0.01, "ωB97M-V": 0.03}, "agreement": "The slab's 4 methods with dispersion span 0.01 eV.", "zero_point_term_to_add_eV": {"r²SCAN+rVV10": 0.0}}, {"quantity": "largest rise", "definition": "Each method's own largest rise from one state to a later one, between the reactants and the products, among the states that it calculated. In r²SCAN+rVV10 it's from the path's start to the saddle.", "eV": {"r²SCAN+rVV10": 1.05, "HSE06-D3(BJ)": 0.95, "rev-vdW-DF2": 0.95, "RPBE": 1.25, "ωB97M-V": 1.09}, "agreement": "The slab's 4 methods with dispersion span 0.14 eV, or 13% of r²SCAN+rVV10's value.", "zero_point_term_to_add_eV": {"r²SCAN+rVV10": -0.04}}, {"quantity": "adsorption energy", "definition": "The energy of the path's start less that of the reactants apart. It's negative where the gas binds, before it reacts. Only places near the reacting sites were searched.", "eV": {"r²SCAN+rVV10": -2.12, "HSE06-D3(BJ)": -2.29, "rev-vdW-DF2": -1.65, "RPBE": 0.5, "ωB97M-V": -2.28}, "agreement": "The slab's 4 methods with dispersion agree on the sign, and span 0.64 eV, or 30% of r²SCAN+rVV10's value. RPBE, without dispersion, has the opposite sign to r²SCAN+rVV10."}, {"quantity": "reaction energy", "definition": "The energy of the path's end less that of the reactants apart. It's negative where the step releases energy. The product is the minimum in which this path ends, and may not be the lowest.", "eV": {"r²SCAN+rVV10": -1.1, "HSE06-D3(BJ)": -1.38, "rev-vdW-DF2": -0.73, "RPBE": 1.25, "ωB97M-V": -1.22}, "agreement": "The slab's 4 methods with dispersion agree on the sign, and span 0.65 eV, or 59% of r²SCAN+rVV10's value. RPBE, without dispersion, has the opposite sign to r²SCAN+rVV10."}, {"quantity": "reaction energy to the lowest product found", "definition": "The same equation's energy, to the lowest product of a separate search over sites and conformers, which a learned potential proposed and DFT relaxed. No path to that product was calculated. This case's series take this value. Its route or site, before it relaxed: with the molecule's Hf brought to a P atom bonded to three In, and its N to an In atom bonded to three P, across the bond between those. In it In50 is bonded to N63, P56, P44 and P60; P60 is bonded to In54, In37, Hf61 and In50; Hf61 is bonded to N72, N90, N81, P60 and C71; N63 is bonded to C64, C62 and In50.", "eV": {"r²SCAN+rVV10": -1.53, "HSE06-D3(BJ)": -1.8, "rev-vdW-DF2": -1.13, "RPBE": 0.96, "ωB97M-V": -1.65}, "agreement": "The slab's 4 methods with dispersion agree on the sign, and span 0.67 eV, or 44% of r²SCAN+rVV10's value. RPBE, without dispersion, has the opposite sign to r²SCAN+rVV10."}], "notes": ["Where two minima follow each other on the path, the saddle between them wasn't located. They can differ in conformation or in bonding.", "No rate is given, since the barrier or the vibrations that were calculated don't support one."], "states": {"about": "All of these are r²SCAN+rVV10's, unless a key names another method. An atom's number is its place in the cell, and a bonded neighbour is any atom within about 1.3 times the sum of the covalent radii, which at a saddle can be a mere contact. Energies count from the surface before the step, with any arriving gas far away. An imaginary wavenumber is from DFT's curvature along a direction that the optimiser's model gave, so its size is a lower limit. A slab's gap and edges are those of the whole thin slab at its k-points, surface states and underside included, so they aren't the material's own. Those points omit Γ, so they can overstate even the slab's gap, and serve only to compare states. Where a molecule has no bound empty level, its LUMO is a state of its box. The dipole is the whole cell's, and is positive where its positive end is on top.", "in_order": [{"state": "the surface before the step", "is": "a minimum", "lengths_Å": {"P60–In50": 2.51}, "bonded_neighbours_Å": {"In50": "P60 2.51, P56 2.51, P44 2.52", "P60": "In50 2.51, In54 2.51, In37 2.57"}, "bader_charges_e": {"In50": 0.87, "P60": -0.82}, "gap_eV": {"r²SCAN+rVV10": 1.87, "HSE06-D3(BJ)": 2.25}, "band_edges_from_the_vacuum_eV": {"r²SCAN+rVV10": {"highest_filled": -5.66, "lowest_empty": -3.79}, "HSE06-D3(BJ)": {"highest_filled": -5.86, "lowest_empty": -3.61}}, "dipole_e_Å": 0.0}, {"state": "the arriving gas", "is": "a molecule of HfC₈H₂₄N₄", "lengths_Å": {"Hf61–N72": 2.03}, "bonded_neighbours_Å": {"Hf61": "N90 2.03, N63 2.03, N72 2.03, N81 2.04", "N72": "C71 1.44, C73 1.45, Hf61 2.03"}, "bader_charges_e": {"Hf61": 2.4, "N72": -1.27}, "homo_lumo_gap_eV": {"r²SCAN+rVV10": 4.44, "HSE06-D3(BJ)": 4.79}}, {"state": "the path's start", "is": "a minimum", "energy_eV": -2.12, "lengths_Å": {"Hf61–P60": 2.86, "N72–In50": 2.29, "Hf61–N72": 2.17, "P60–In50": 2.56}, "bonded_neighbours_Å": {"In50": "N72 2.29, P56 2.51, P60 2.56, P44 2.56", "P60": "In37 2.52, In54 2.53, In50 2.56, Hf61 2.86", "Hf61": "N63 2.01, N81 2.05, N72 2.17, N90 2.19, C71 2.84, P60 2.86", "N72": "C71 1.47, C73 1.47, Hf61 2.17, In50 2.29"}, "bader_charges_e": {"In50": 1.02, "P60": -1.11, "Hf61": 2.38, "N72": -1.26, "sum over the atoms from the gas": 0.13}, "gap_eV": {"r²SCAN+rVV10": 1.86, "HSE06-D3(BJ)": 2.26}, "dipole_e_Å": 0.81, "other_bonds_since_the_reactants": "In54–N90 formed"}, {"state": "intermediate 1", "is": "a minimum", "energy_eV": -2.1, "lengths_Å": {"Hf61–P60": 2.84, "N72–In50": 2.31, "Hf61–N72": 2.21, "P60–In50": 2.53}, "other_bonds_since_the_reactants": "In54–N90 formed"}, {"state": "the saddle", "is": "a saddle", "energy_eV": -1.07, "lengths_Å": {"Hf61–P60": 2.57, "N72–In50": 2.12, "Hf61–N72": 3.78, "P60–In50": 2.63}, "angles_deg": {"N72–Hf61–P60": 69, "In50–P60–Hf61": 104, "Hf61–N72–In50": 83, "P60–In50–N72": 104}, "imaginary_wavenumber_per_cm": 29, "bonded_neighbours_Å": {"In50": "N72 2.12, P56 2.53, P44 2.58, P60 2.63", "P60": "In37 2.56, In54 2.61, In50 2.63, Hf61 2.57", "Hf61": "N81 1.99, N63 2.01, N90 2.11, P60 2.57, C80 2.78, In54 3.21", "N72": "C71 1.45, C73 1.45, In50 2.12"}, "bader_charges_e": {"In50": 1.14, "P60": -1.21, "Hf61": 2.29, "N72": -1.18, "sum over the atoms from the gas": 0.08}, "gap_eV": {"r²SCAN+rVV10": 1.31, "HSE06-D3(BJ)": 1.97}, "dipole_e_Å": 0.83, "other_bonds_since_the_reactants": "In54–N90 formed"}, {"state": "the path's end", "is": "a minimum", "energy_eV": -1.1, "lengths_Å": {"Hf61–P60": 2.56, "N72–In50": 2.1, "Hf61–N72": 4.26, "P60–In50": 2.66}, "bonded_neighbours_Å": {"In50": "N72 2.10, P56 2.53, P44 2.59, P60 2.66", "P60": "In37 2.56, In54 2.60, In50 2.66, Hf61 2.56", "Hf61": "N81 1.98, N63 2.02, N90 2.11, P60 2.56, C80 2.80, In54 3.19", "N72": "C71 1.44, C73 1.45, In50 2.10"}, "bader_charges_e": {"In50": 1.15, "P60": -1.19, "Hf61": 2.28, "N72": -1.19, "sum over the atoms from the gas": 0.06}, "gap_eV": {"r²SCAN+rVV10": 1.25, "HSE06-D3(BJ)": 1.92}, "dipole_e_Å": 0.77, "other_bonds_since_the_reactants": "In54–N90 formed"}]}, "structures": {"about": "Positions in Å of the reacting groups and the atoms that hold them, with the vacuum along +z. The slab is periodic in its plane, so two bonded atoms may be printed a cell apart. The minima and saddles are r²SCAN+rVV10's.", "the path's start": "In37 2.09 8.82 12.45; P44 4.15 4.43 12.56; In50 4.26 6.25 14.36; In54 -0.02 6.26 14.42; P56 6.30 7.67 14.73; P60 2.11 7.61 14.66; Hf61 2.20 6.25 17.18; C62 3.51 8.86 17.61; N63 2.39 8.05 18.04; C64 1.51 8.76 18.94; H65 3.17 9.75 17.05; H66 4.11 9.20 18.47; H67 4.18 8.31 16.94; H68 2.07 9.18 19.79; H69 0.75 8.09 19.35; H70 1.01 9.60 18.44; C71 3.64 3.97 16.30; N72 4.04 5.37 16.45; C73 5.25 5.45 17.27; H74 3.65 3.43 17.25; H75 2.63 3.89 15.87; H76 4.29 3.42 15.60; H77 5.57 6.49 17.39; H78 6.08 4.90 16.81; H79 5.06 5.03 18.27; C80 2.68 5.81 20.25; N81 2.25 5.26 18.97; C82 1.88 3.87 19.16; H83 2.99 6.84 20.14; H84 3.53 5.23 20.65; H85 1.88 5.76 21.00; H86 1.61 3.39 18.22; H87 2.71 3.30 19.60; H88 1.02 3.77 19.84; C89 -0.66 6.30 17.50; N90 0.21 5.50 16.62; C91 -0.29 4.12 16.60; H92 -0.39 7.36 17.46; H93 -1.71 6.24 17.18; H94 -0.59 5.94 18.54; H95 0.37 3.46 16.03; H96 -0.40 3.71 17.61; H97 -1.28 4.07 16.13", "the saddle": "In37 2.09 8.84 12.47; P44 4.17 4.44 12.57; In50 4.39 5.99 14.61; In54 -0.13 6.19 14.32; P56 6.27 7.68 14.75; P60 2.17 7.40 14.58; Hf61 1.30 7.22 16.99; C62 -0.21 9.85 16.60; N63 0.29 8.87 17.55; C64 0.07 9.32 18.91; H65 -1.29 10.00 16.70; H66 0.30 10.82 16.75; H67 -0.03 9.52 15.57; H68 0.54 10.29 19.09; H69 0.47 8.60 19.62; H70 -1.00 9.44 19.11; C71 4.08 3.77 16.79; N72 4.43 5.15 16.55; C73 5.60 5.48 17.35; H74 3.64 3.63 17.79; H75 3.35 3.40 16.06; H76 4.95 3.09 16.72; H77 5.89 6.52 17.22; H78 6.48 4.85 17.09; H79 5.40 5.30 18.41; C80 3.39 7.90 18.70; N81 2.35 6.88 18.65; C82 2.43 5.91 19.71; H83 3.32 8.57 17.82; H84 4.39 7.46 18.67; H85 3.30 8.54 19.59; H86 1.62 5.19 19.63; H87 3.38 5.35 19.67; H88 2.37 6.39 20.70; C89 -1.38 5.49 17.29; N90 -0.04 5.62 16.69; C91 0.66 4.33 16.72; H92 -1.90 6.45 17.26; H93 -1.98 4.75 16.76; H94 -1.29 5.17 18.33; H95 1.65 4.42 16.28; H96 0.77 3.95 17.74; H97 0.11 3.57 16.14", "the path's end": "In37 2.09 8.84 12.47; P44 4.17 4.45 12.58; In50 4.42 5.97 14.66; In54 -0.13 6.17 14.29; P56 6.28 7.70 14.76; P60 2.16 7.37 14.56; Hf61 1.16 7.43 16.92; C62 -0.39 10.06 16.65; N63 0.31 9.15 17.54; C64 0.43 9.73 18.87; H65 -1.42 10.25 16.98; H66 0.13 11.04 16.62; H67 -0.45 9.65 15.64; H68 0.96 10.69 18.84; H69 0.97 9.05 19.53; H70 -0.56 9.92 19.31; C71 4.13 3.69 16.78; N72 4.65 5.01 16.52; C73 5.92 5.19 17.20; H74 3.77 3.60 17.82; H75 3.30 3.45 16.12; H76 4.89 2.90 16.64; H77 6.30 6.20 17.08; H78 6.70 4.48 16.86; H79 5.80 5.01 18.28; C80 3.58 8.08 18.17; N81 2.52 7.10 18.32; C82 2.81 6.09 19.31; H83 3.33 8.81 17.38; H84 4.52 7.60 17.87; H85 3.74 8.65 19.10; H86 1.99 5.39 19.40; H87 3.71 5.53 19.04; H88 2.98 6.55 20.30; C89 -1.42 5.48 17.27; N90 -0.08 5.73 16.75; C91 0.76 4.52 16.86; H92 -2.03 6.38 17.18; H93 -1.91 4.66 16.72; H94 -1.37 5.19 18.32; H95 1.79 4.75 16.58; H96 0.77 4.14 17.88; H97 0.40 3.72 16.20"}, "notes_on_the_results": {"doubts": ["At the saddle none of the step's own bonds is clearly forming or breaking: each is either well beyond a bond's length or little changed by the unstable mode, in which H77 moves most. So it's either a very loose saddle or that of another motion on the way, such as a group's turning. Values that rest on it are this path's, and a better path may lie lower."]}, "run_times": ["search for the step's paths with the learned potential PET-MAD and D3(BJ) (97 atoms): 4,707 s on 16 vCPUs (Intel Xeon).", "first guesses at the step's saddles with the learned potential PET-MAD and D3(BJ) (97 atoms): 327 s on 16 vCPUs (Intel Xeon).", "searches for saddles and their ends with a learned potential, and not DFT, 3 runs (97 atoms): 50 to 299 s each on one shared H100.", "turning groups about their bonds, with no energies: 2 s on 4 vCPUs (Intel Xeon).", "relaxations with a learned potential, and not DFT, 2 runs (97 atoms): 47 to 74 s each on one shared H100.", "checks of the proposed structures with the learned potential PET-MAD and D3(BJ), 2 runs (97 atoms): 23 to 284 s each on 8 vCPUs (AMD EPYC).", "r²SCAN+rVV10 relaxation in our DFT code, with the learned potential PET-MAD choosing the steps, 9 runs (60 to 97 atoms): 50 to 497 s each on 16 vCPUs (AMD EPYC, Intel Xeon, Intel Xeon 6975P-C).", "r²SCAN+rVV10 single point in our DFT code, with a search for lower electronic states, 13 runs (60 to 97 atoms): 103 to 632 s each on 16 vCPUs (AMD EPYC, AMD EPYC 9755, Intel Xeon).", "r²SCAN+rVV10 relaxation of a molecule in our DFT code, with the learned potential PET-MAD choosing the steps (37 atoms): 147 s on 16 vCPUs (AMD EPYC).", "r²SCAN+rVV10 single point of a molecule in our DFT code, with a search for lower electronic states (37 atoms): 45 s on 16 vCPUs (AMD EPYC).", "r²SCAN+rVV10 search for saddles and their ends in our DFT code, with the learned potential PET-MAD choosing the steps (97 atoms): 13,329 s on 16 vCPUs (Intel Xeon).", "search for the lowest product with the learned potential PET-MAD and D3(BJ) (97 atoms): 583 s on 16 vCPUs (AMD EPYC).", "rev-vdW-DF2 single point in our DFT code, with a search for lower electronic states, 2 runs (60 to 97 atoms): 63 to 124 s each on 16 vCPUs (AMD EPYC).", "RPBE single point in our DFT code, with a search for lower electronic states, 2 runs (60 to 97 atoms): 59 to 81 s each on 16 vCPUs (AMD EPYC).", "HSE06-D3(BJ) single point in our DFT code, with a search for lower electronic states (97 atoms): 711 s on 16 vCPUs (AMD EPYC).", "a run of our DFT code that needed more memory, 2 runs (97 atoms): 1,208 to 3,232 s each on 16 vCPUs (AMD EPYC, Intel Xeon).", "ωB97M-V single point in our DFT code, with a search for lower electronic states (97 atoms): 3,909 s on 32 vCPUs (Intel Xeon).", "rev-vdW-DF2 single point of a molecule in our DFT code, with a search for lower electronic states (37 atoms): 27 s on 16 vCPUs (AMD EPYC).", "RPBE single point of a molecule in our DFT code, with a search for lower electronic states (37 atoms): 30 s on 16 vCPUs (Intel Xeon).", "HSE06-D3(BJ) single point of a molecule in our DFT code, with a search for lower electronic states (37 atoms): 12 s on one H200.", "ωB97M-V single point of a molecule in our DFT code, with a search for lower electronic states (37 atoms): 19 s on one H200.", "HSE06-D3(BJ) single point in our DFT code, with a search for lower electronic states (60 atoms): 15 s on one H200.", "ωB97M-V single point in our DFT code, with a search for lower electronic states (60 atoms): 4,261 s on 16 vCPUs (AMD EPYC 9755).", "rev-vdW-DF2 single points on 3 structures in our DFT code, with a search for lower electronic states (97 atoms): 476 s on 16 vCPUs (Intel Xeon).", "RPBE single points on 3 structures in our DFT code, with a search for lower electronic states (97 atoms): 239 s on 16 vCPUs (AMD EPYC).", "HSE06-D3(BJ) single points on 3 structures in our DFT code, with a search for lower electronic states (97 atoms): 3,348 s on 16 vCPUs (Intel Xeon).", "ωB97M-V single points on 3 structures in our DFT code, with a search for lower electronic states (97 atoms): 7,178 s on 32 vCPUs (Intel Xeon).", "r²SCAN+rVV10 force constants by finite differences in our DFT code, 5 runs (37 to 97 atoms): 321 to 2,788 s each on 16 vCPUs (AMD EPYC, Intel Xeon 6975P-C)."]}